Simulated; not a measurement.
{"formula": "SrPtAl2", "space_group": "Cmcm", "property": "relaxed structure and formation energy", "method": {"name": "r²SCAN", "program": "dft", "known_error": "On alloys and other crystals with few anions or none in our tests, it missed measured formation enthalpies by 0.05 eV per atom and volumes by 1.5% on average. Its competing phases and elements may have used one too. Put on one zero, their energies agreed within 0.13 meV per atom in nine of ten, but about one magnetic run in fifty ended in another state."}, "notes": ["A learned potential took the relaxation's first steps, and DFT finished it. No distortion of lower symmetry was looked for, except any that an order of spins or orbitals brings, so the crystal may be unstable against one.", "The values with spin–orbit coupling rest on a further run, with no atom moved. All the others leave it out.", "The hull is built from a list of measured and predicted phases of these elements, in the same method. Most of those were relaxed by a learned potential and then loosely by DFT, which in a few left the potential's cell as it was.", "In our tests the cohesive energies of 22 transition metals missed by 0.4 eV per atom on average, and a compound carries its elements' errors in proportion.", "The states at the Fermi level are averaged over about 0.1 eV.", "The formation energy is relative to fcc Sr (ferromagnetic in r²SCAN, unlike the real metal; the moments lower it by about 8 meV per atom), fcc Pt and fcc Al.", "Our list of phases has no other structure of this formula, so none was compared."], "values": {"formation_energy_eV_per_atom": -0.888, "energy_above_hull_meV_per_atom": 0, "cohesive_energy_eV_per_atom": 4.55, "band_gap_eV": 0.0, "states_at_fermi_level_per_eV_per_atom": 0.45, "unenhanced_sommerfeld_coefficient_mJ_per_K2_per_mol_of_atoms": 1.06, "density_g_per_cm3": 6.26, "volume_Å3_per_atom": 22.33, "magnetic_order": "none", "formation_energy_with_spin_orbit_eV_per_atom": -0.884, "band_gap_with_spin_orbit_eV": 0.0, "states_at_fermi_level_with_spin_orbit_per_eV_per_atom": 0.44, "dimensions_of_bonding": 3, "is_polar": false, "nearest_neighbours_Å": {"Pt–Al": 2.55, "Sr–Pt": 3.1}, "neighbours": {"Sr": "3 Pt (1 at 3.10 and 2 at 3.39 Å), 10 Al (2 at 3.41, 4 at 3.47 and 4 at 3.65 Å) and 2 Sr at 3.84 Å", "Pt": "6 Al (2 at 2.55 and 4 at 2.57 Å) and 3 Sr (1 at 3.10 and 2 at 3.39 Å)", "Al": "3 Pt (1 at 2.55 and 2 at 2.57 Å), 3 Al (1 at 2.78 and 2 at 2.80 Å) and 5 Sr (1 at 3.41, 2 at 3.47 and 2 at 3.65 Å)"}, "lowest_mixture_of_other_formulas": [{"formula": "Sr2Pt3Al8", "space_group": "P4_2/nmc", "share_of_atoms": 0.677, "formation_energy_eV_per_atom": -0.875, "structure_is_from": "OQMD"}, {"formula": "SrPtAl", "space_group": "P4/nmm", "share_of_atoms": 0.25, "formation_energy_eV_per_atom": -0.947, "structure_is_from": "Alexandria"}, {"formula": "Sr6Pt", "space_group": "Pnma", "share_of_atoms": 0.073, "formation_energy_eV_per_atom": -0.349, "structure_is_from": "Alexandria"}], "energy_above_that_mixture_meV_per_atom": -34}, "structure": {"cell": {"a": 4.23, "b": 11.502, "c": 7.345}, "sites": [["Sr", "4c", 0, 0.0483, 0.25], ["Pt", "4c", 0, 0.7791, 0.25], ["Al", "8f", 0, 0.3193, 0.0609]], "relaxed_in": "r²SCAN", "before_relaxation": {"source": "a calculated one from the Open Quantum Materials Database", "space_group": "Cmcm", "cell": {"a": 4.233, "b": 11.436, "c": 7.392}, "sites": [["Sr", "4c", 0, 0.0495, 0.25], ["Pt", "4c", 0, 0.7781, 0.25], ["Al", "8f", 0, 0.3234, 0.0599]]}}, "notes_on_the_results": {"notes": ["The relaxed crystal is itself among the listed phases, one built by analogy with a form of SrPtIn₂.", "No moments survive from a start with parallel spins."]}, "run_times": {"relaxation_and_ground_state": ["The learned potential PET-MAD, first guess at the structure, which DFT may not use (8 atoms): 12 s on 4 vCPUs (Intel Xeon).", "r²SCAN single point, 4 runs (8 atoms): from 12 s (192 k-points, light settings) to 19 s (540 k-points) on 4 vCPUs (AMD EPYC), summing to 64 s.", "r²SCAN relaxation, 2 runs (8 atoms): 7 s (240 k-points, 5 steps) and 13 s (540 k-points, 4 steps) on 16 vCPUs (AMD EPYC).", "r²SCAN single point with band energies (8 atoms, 240 k-points, bands at 244 k-points): 11 s on 16 vCPUs (AMD EPYC).", "r²SCAN single point with density of states (8 atoms, 108 k-points, 864-point k-mesh for the density of states): 15 s on 4 vCPUs (AMD EPYC).", "r²SCAN+SOC single point with density of states (8 atoms, 108 k-points, 864-point k-mesh for the density of states): 22 s on 16 vCPUs (AMD EPYC).", "Together these used 20 vCPU-minutes."]}}